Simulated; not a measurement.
{"formula": "Y5ScIn6", "space_group": "Immm", "property": "plasma frequency and Fermi velocity", "method": {"name": "r²SCAN", "program": "The DFT code and BoltzTraP2 26.3.1", "known_error": "In our tests on 28 metals, its plasma frequencies missed the measured ones by 13% in the median and were mostly too high, most of all in the magnets Fe and FeSn, at 1.7 and 2.6 times the measured."}, "notes": ["BoltzTraP2 interpolated the bands from 766 irreducible k-points. The sums over the Fermi surface are at 300 K, without spin–orbit coupling. The plasma frequency is Drude's, unscreened. All electrons are taken to have one mean free path λ, which isn't calculated. Correlations that make electrons heavier are left out."], "values": {"plasma_frequency_eV": 3.45, "rms_fermi_velocity_1e5_m_per_s": 4.92, "resistivity_times_mean_free_path_1e-16_ohm_m2": 23.7, "lowest_plasma_frequency_eV": 3.36, "highest_plasma_frequency_eV": 3.59, "resistivity_times_mean_free_path_along_best_axis_1e-16_ohm_m2": 22.1, "resistivity_times_mean_free_path_along_worst_axis_1e-16_ohm_m2": 25.1}, "structure": {"cell": {"a": 5.286, "b": 7.382, "c": 15.844}, "sites": [["Y", "2a", 0, 0, 0], ["Y", "4i", 0, 0, 0.3282], ["Y", "4j", 0.5, 0, 0.1643], ["Sc", "2d", 0.5, 0, 0.5], ["In", "4h", 0, 0.234, 0.5], ["In", "8l", 0, 0.2582, 0.1624]], "relaxed_in": "r²SCAN", "starting_structure": "a calculated one from the Alexandria database"}, "ground_state": {"method": "r²SCAN", "program": "dft", "energy_above_hull_meV_per_atom": 29, "magnetic_order": "none"}, "notes_on_the_results": {"notes": ["The plasma frequency is 3.59 eV along a, 3.41 along b and 3.36 along c, with a root mean square of 3.45. On their own k-mesh, these sums have 0.49 states per eV and atom at the Fermi level.", "The resistivity times λ is 22.1 × 10⁻¹⁶ Ω m² along a, 24.2 along c and 25.1 along b, with a harmonic mean of 23.7."]}, "run_times": {"this_property": ["r²SCAN single point with band energies, 7 runs (12 atoms, 144 k-points): from 10 s (bands at 50 k-points) to 33 s (bands at 320 k-points) on 16 vCPUs (AMD EPYC), summing to 2.6 min.", "BoltzTraP2, band interpolation and Boltzmann transport, 4 runs (12 atoms, 8 bands): from 5 s (50 irreducible k-points) to 11 s (766 irreducible k-points) on 4 vCPUs (AMD EPYC), summing to 27 s.", "Together these used 43 vCPU-minutes."]}}